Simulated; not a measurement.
{"formula": "BaCaMg2Ga2", "space_group": "P-3m1", "property": "Bader charges", "method": {"name": "r²SCAN, with Bader's analysis of the density", "program": "our DFT code", "known_error": "In our tests on over 100 crystals, our DFT code's and VASP's mean charges of an element differed by 0.01 e in the median, and by about 0.3 e at most, in perchlorates, where our DFT code's match a calculation with all the electrons."}, "notes": ["A Bader charge is not an oxidation state: in a salt it's usually smaller, and in an alloy it also counts how the atoms share the space.", "Our own script averages the atoms' charges, and gives any maximum of the density on a bond between two like atoms of a non-metal or metalloid to those atoms.", "Electrons between the atoms, as in an electride, count as an atom's unless the density has a maximum there."], "values": {"mean_charges_e": {"Ba": 1.2, "Ca": 1.27, "Mg": 1.18, "Ga": -2.41}, "mean_basin_volumes_Å3": {"Ba": 33.0, "Ca": 15.2, "Mg": 12.1, "Ga": 48.2}}, "structure": {"cell": {"a": 4.883, "c": 8.177}, "sites": [["Ba", "1a", 0, 0, 0], ["Ca", "1b", 0, 0, 0.5], ["Mg", "2d", "1/3", "2/3", 0.318], ["Ga", "2d", "1/3", "2/3", 0.7]], "relaxed_in": "r²SCAN", "starting_structure": "a calculated one from the Alexandria database"}, "ground_state": {"method": "r²SCAN", "program": "our DFT code", "energy_above_hull_meV_per_atom": 32, "magnetic_order": "none"}, "run_times": {"this_property": ["Our DFT code, r²SCAN single point with Bader charges (6 atoms, 600 k-points): 13 s on 4 vCPUs (AMD EPYC)."]}}